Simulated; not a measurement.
{"formula": "MgIn2Ge", "space_group": "P4/mmm", "property": "Bader charges", "method": {"name": "r²SCAN, with Bader's analysis of the density", "program": "our DFT code", "known_error": "In our tests on over 100 crystals, our DFT code's and VASP's mean charges of an element differed by 0.01 e in the median, and by about 0.3 e at most, in perchlorates, where our DFT code's match a calculation with all the electrons."}, "notes": ["A Bader charge is not an oxidation state: in a salt it's usually smaller, and in an alloy it also counts how the atoms share the space.", "Our own script averages the atoms' charges, and gives any maximum of the density on a bond between two like atoms of a non-metal or metalloid to those atoms.", "Electrons between the atoms, as in an electride, count as an atom's unless the density has a maximum there."], "values": {"mean_charges_e": {"Mg": 1.52, "In": -0.29, "Ge": -0.94}, "mean_basin_volumes_Å3": {"Mg": 7.5, "In": 26.5, "Ge": 28.6}}, "structure": {"cell": {"a": 4.361, "c": 4.689}, "sites": [["Mg", "1a", 0, 0, 0], ["In", "2e", 0, 0.5, 0.5], ["Ge", "1c", 0.5, 0.5, 0]], "relaxed_in": "r²SCAN", "starting_structure": "a calculated one from the Alexandria database"}, "ground_state": {"method": "r²SCAN", "program": "our DFT code", "energy_above_hull_meV_per_atom": 179, "magnetic_order": "none"}, "run_times": {"this_property": ["Our DFT code, r²SCAN single point with Bader charges (4 atoms, 2,366 k-points): 35 s on 4 vCPUs (Intel Xeon)."]}}